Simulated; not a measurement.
{"series": "one dangling bond's passivants (at H151, a dangling bond on Si, backed by three O) in a stack of SiO₂ on Si(111), by the passivant", "what_changes": "the passivant", "about": "These values are gathered from the members' own records, and the series may have further members that aren't given here. A pair of members is compared in the methods that have both. The methods disagree on it if two put it in opposite orders, each by more than any stated margin, and it's otherwise too close to tell if one is within that margin. Signs are counted likewise. A percentage is null where the mean size is within the margin. Agreement between methods doesn't show that they're right.", "quantities": [{"quantity": "the binding energy against the free atoms or radicals, in eV, with the Fermi level at mid-gap in Si", "methods_and_checks": ["Plane-wave PAW DFT, with waves that fade out about a cutoff of 510 eV and end at 561, the one k-point (¼, ¼, ¼) and 0.01 eV of Gaussian smearing. The meta-GGA r²SCAN and the screened hybrid HSE06 each relaxed all the atoms, at a fixed lattice. The learned potential PET-MAD proposed the forms. Each defect is in its lowest held charge, and a group such as OH is whole unless a note says otherwise. A layer's band edges are calculated apart, in the same functional on a k-mesh, and lined up by the potential at its inner atoms. They are the bulk material's, and lack a thin layer's confinement, though a monolayer's are those of the lone sheet. A crystal's have r²SCAN's shift from spin–orbit coupling, which nothing else has, and a glass's lie in the tails of its bands. Against 10 measured activation energies of H₂'s reaction with dangling bonds and of the H's loss, with zero-point terms, HSE06 was 0.35 eV off on average (16% of their size). That missed our marks, but beat predicting no change between like cases. The others' mean misses were: HISS 0.36 eV (17%), r²SCAN 0.39 eV (18%). At the Si and Ge of a channel, its barriers counted from H₂ in the gas were on average 0.33 eV too low (21%), and its energies to free an H atom 0.48 eV too high (18%). Some of the measured barriers count from H₂ dissolved in the oxide, which could move that first error by 0.1 eV (6%) either way. Those are all in Si, SiGe, SiC or SiO₂, and no other material's, passivant's or step's energy was checked. r²SCAN's anharmonic X–H stretches were on average 2.6% from 12 measured ones, some of them on free surfaces. That failed our check, as it did no better between like cases than predicting no change. Against 10 measured levels of dangling bonds at Si and SiC under SiO₂, HSE06 was 0.58 eV off on average (28% of the gap). That failed our check, as it did no better between like cases than predicting no change. On Si its +1/0 levels were on average 0.31 eV too low (28%), and its 0/−1 levels 0.13 eV too high (12%). On SiC those of a C adatom over a second-layer C, which may not be the measured centre, were 2.01 eV too high (62%). Against 46 measured levels of main-group defects in bulk crystals, placed in the middle of such stacks' channels, HSE06 gave a value for 43, and was 0.13 eV off on average (7% of the gap). That missed our marks, but beat predicting no change between like cases. Against 24 measured levels of transition metals placed likewise, HSE06 was 0.18 eV off on average (13% of the gap). That passed our check. Against 9 measured levels in insulators, which are less surely assigned, HSE06 gave a value for 7, and was 0.54 eV off on average (8% of the insulator's calculated gap), mostly too low. That missed our marks, but beat predicting no change between like cases. Against 36 measured valence offsets at insulators, HSE06 was 0.73 eV off on average (36% of their size), mostly too low. That missed our marks, but beat predicting no change between like cases. HSE06's isotropic hyperfine couplings were a median of 22% from 9 measured ones. That missed our marks, but beat predicting no change between like cases. For SiO₂ on Si(111), the HSE06 barrier for holes from Si into amorphous SiO₂, as a mean over its interfaces, is 0.90 eV (20%) under the median of 4 laboratories' measurements. For SiO₂ on Si(111), the HSE06 barrier for electrons from the valence edge of Si into amorphous SiO₂, as a mean over its interfaces, is 0.34 eV (8%) under the median of 2 laboratories' measurements."], "members": [{"member": "F", "note": "The stack was built round an H atom at this site, so a larger passivant may have less room than one that was there as the insulator grew.", "HSE06": 6.95, "HISS": 7.1, "r²SCAN": 7.11}, {"member": "H", "HSE06": 4.27, "HISS": 4.34, "r²SCAN": 4.29}], "agreement": {"margin": 0.05, "all methods": {"on_each_member's_sign": {"agree": 2, "disagree": 0}, "on_each_pair's_order": {"agree": 1, "disagree": 0}}, "HISS against HSE06": {"on_each_member's_sign": {"agree": 2, "disagree": 0}, "on_each_pair's_order": {"agree": 1, "disagree": 0}, "mean_difference": 0.11, "mean_absolute_difference_as_percent_of_the_mean_size": 2.0, "mean_absolute_difference_in_changes_between_members_as_percent_of_their_mean_size": 3.0}, "r²SCAN against HSE06": {"on_each_member's_sign": {"agree": 2, "disagree": 0}, "on_each_pair's_order": {"agree": 1, "disagree": 0}, "mean_difference": 0.09, "mean_absolute_difference_as_percent_of_the_mean_size": 1.6, "mean_absolute_difference_in_changes_between_members_as_percent_of_their_mean_size": 5.2}}}, {"quantity": "the energy that passivation takes up, in eV, with atoms exchanged with their elements and the Fermi level at mid-gap in Si", "methods_and_checks": ["Plane-wave PAW DFT, with waves that fade out about a cutoff of 510 eV and end at 561, the one k-point (¼, ¼, ¼) and 0.01 eV of Gaussian smearing. The meta-GGA r²SCAN and the screened hybrid HSE06 each relaxed all the atoms, at a fixed lattice. The learned potential PET-MAD proposed the forms. Each defect is in its lowest held charge, and a group such as OH is whole unless a note says otherwise. A layer's band edges are calculated apart, in the same functional on a k-mesh, and lined up by the potential at its inner atoms. They are the bulk material's, and lack a thin layer's confinement, though a monolayer's are those of the lone sheet. A crystal's have r²SCAN's shift from spin–orbit coupling, which nothing else has, and a glass's lie in the tails of its bands. Against 10 measured activation energies of H₂'s reaction with dangling bonds and of the H's loss, with zero-point terms, HSE06 was 0.35 eV off on average (16% of their size). That missed our marks, but beat predicting no change between like cases. The others' mean misses were: HISS 0.36 eV (17%), r²SCAN 0.39 eV (18%). At the Si and Ge of a channel, its barriers counted from H₂ in the gas were on average 0.33 eV too low (21%), and its energies to free an H atom 0.48 eV too high (18%). Some of the measured barriers count from H₂ dissolved in the oxide, which could move that first error by 0.1 eV (6%) either way. Those are all in Si, SiGe, SiC or SiO₂, and no other material's, passivant's or step's energy was checked. r²SCAN's anharmonic X–H stretches were on average 2.6% from 12 measured ones, some of them on free surfaces. That failed our check, as it did no better between like cases than predicting no change. Against 10 measured levels of dangling bonds at Si and SiC under SiO₂, HSE06 was 0.58 eV off on average (28% of the gap). That failed our check, as it did no better between like cases than predicting no change. On Si its +1/0 levels were on average 0.31 eV too low (28%), and its 0/−1 levels 0.13 eV too high (12%). On SiC those of a C adatom over a second-layer C, which may not be the measured centre, were 2.01 eV too high (62%). Against 46 measured levels of main-group defects in bulk crystals, placed in the middle of such stacks' channels, HSE06 gave a value for 43, and was 0.13 eV off on average (7% of the gap). That missed our marks, but beat predicting no change between like cases. Against 24 measured levels of transition metals placed likewise, HSE06 was 0.18 eV off on average (13% of the gap). That passed our check. Against 9 measured levels in insulators, which are less surely assigned, HSE06 gave a value for 7, and was 0.54 eV off on average (8% of the insulator's calculated gap), mostly too low. That missed our marks, but beat predicting no change between like cases. Against 36 measured valence offsets at insulators, HSE06 was 0.73 eV off on average (36% of their size), mostly too low. That missed our marks, but beat predicting no change between like cases. HSE06's isotropic hyperfine couplings were a median of 22% from 9 measured ones. That missed our marks, but beat predicting no change between like cases. For SiO₂ on Si(111), the HSE06 barrier for holes from Si into amorphous SiO₂, as a mean over its interfaces, is 0.90 eV (20%) under the median of 4 laboratories' measurements. For SiO₂ on Si(111), the HSE06 barrier for electrons from the valence edge of Si into amorphous SiO₂, as a mean over its interfaces, is 0.34 eV (8%) under the median of 2 laboratories' measurements."], "members": [{"member": "F", "note": "The stack was built round an H atom at this site, so a larger passivant may have less room than one that was there as the insulator grew.", "HSE06": -6.18, "HISS": -6.45, "r²SCAN": -6.26}, {"member": "H", "HSE06": -2.0, "HISS": -2.08, "r²SCAN": -1.95}], "agreement": {"margin": 0.05, "all methods": {"on_each_member's_sign": {"agree": 2, "disagree": 0}, "on_each_pair's_order": {"agree": 1, "disagree": 0}}, "HISS against HSE06": {"on_each_member's_sign": {"agree": 2, "disagree": 0}, "on_each_pair's_order": {"agree": 1, "disagree": 0}, "mean_difference": -0.175, "mean_absolute_difference_as_percent_of_the_mean_size": 4.3, "mean_absolute_difference_in_changes_between_members_as_percent_of_their_mean_size": 4.5}, "r²SCAN against HSE06": {"on_each_member's_sign": {"agree": 2, "disagree": 0}, "on_each_pair's_order": {"agree": 1, "disagree": 0}, "mean_difference": -0.015, "mean_absolute_difference_as_percent_of_the_mean_size": 1.6, "mean_absolute_difference_in_changes_between_members_as_percent_of_their_mean_size": 3.1}}}]}